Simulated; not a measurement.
{"material": "amorphous P₂Si₂O₉ on Ge₇Sn", "family": "amorphous insulators on silicon, germanium and other cubic channels", "design": {"channel": "Ge7Sn", "host": "Si", "guest": "P", "share": 0.5, "nitrogen": 0}, "what": "one periodic stack of amorphous P₂Si₂O₉ and Ge₇Sn(001), with two interfaces", "formula": "Sn12Ge76O115P22Si22", "method": "A stack is periodic, with two abrupt interfaces on Ge₇Sn(001), and has no native oxide, interlayer, hydrogen or fixed charge. The insulator has just enough extra anions to take the electrons of the faces' cut bonds. The channel is an unstrained, ordered cell of eight atoms, and not a random alloy. The insulator was melted and quenched between the faces by the learned potential PET-MAD, with every mass set to 25 u, under restraints that keep the channel whole, its back bonds free of anions, the anions apart and the film unpolarised. Then r²SCAN relaxed it for up to about eight steps at one k-point, with the channel's inner planes held, and lined up the two sides by the potentials at their atoms. The insulator's edges are medians over 6 cells of the glass alone, which PET-MAD quenched and r²SCAN relaxed. They are from PBE0 with 1/ε∞ of exact exchange, in one snapshot of PET-MAD's zero-point and 300 K vibrations. The channel's edges are HSE06's at r²SCAN's lattice, with the valence edge raised as spin–orbit coupling raises r²SCAN's. The code is our DFT code, but for the channel's lattice and spin–orbit shift and the glass's ε∞, which are VASP's.", "check_against_measurements": {"summary": "This method failed its check, against internal photoemission from one group on 12 channels and photoemission from seven groups on silicon. Between channels, a change in the insulator's conduction edge over the channel's valence edge was 0.68 eV off (root mean square), where 0.5 was allowed and predicting no change gives 0.70. A change of insulator was 0.69 eV off for electrons, against 0.64, and 0.87 for holes, against 0.92. Without silica, both were about twice as far off as predicting no change. Against internal photoemission, the conduction edges of insulators other than silica lay 0.5 eV too low on silicon, on average, and 0.5 eV too high on germanium. Barriers for holes were 0.7 eV too high on average, and Al₂O₃'s and HfO₂'s on silicon 0.9 to 2.3 eV too high. Nine of the alloy channels weren't compared, SiGe among them. The channel's gap, which the barrier for electrons subtracts, is unchecked, as are the density, the permittivity and the bonds.", "properties": {}}, "caveats": ["The potential feels no long-range field, and it sets where the ions near the interface end up, and so the interface's dipole. Melting eight pairs again in r²SCAN moved their mean barriers by up to 0.7 eV, and the standard errors leave that out.", "A stack has a gap if r²SCAN gives it over 0.3 eV at its one k-point. The others are averaged in, and the mean is unsound if they are the majority.", "By our own rule, a cell is partly crystallised if its cations' strongest Bragg peak is over half a perfect crystal's. Glassy ones have 0.15 to 0.4 of it, and some lie between.", "The hybrid's gaps of these glasses can miss those of real films by about 2 eV either way. Silica's is 9.9 eV against a measured 8.9 (Afanas'ev and Stesmans, 2000)."], "caution": "Some of these results are doubtful; see the notes after them.", "this_stack": {"electron_barrier_ev": 1.96, "hole_barrier_ev": 7.216, "r2scan_gap_at_one_k_point_ev": 0.529}, "mean_of_all_stacks": {"electron_barrier_ev": null, "hole_barrier_ev": null, "percent_with_a_gap": 40.0}, "partly_crystallised": false, "strongest_bragg_peak_of_the_cations": 0.177, "mean_atom_of_the_channel_faces": {"bonds_to_insulator_anions": 2.188, "bonds_to_insulator_cations": 0.0, "bonds_along_the_face": 0.0, "share_with_under_four_bonds": 0.125}, "largest_force_left_ev_angstrom": 0.236, "quench_ps": 13.8, "structure_from_learned_potential": {"lattice_angstrom": [[11.592, 0.0, 0.0], [0.0, 11.592, 0.0], [0.0, 0.0, 34.182]], "sites_fractional": [["Ge", 0.0277, 0.0244, 0.4294], ["Ge", 0.2387, 0.2139, 0.4336], ["Ge", 0.0028, 0.4706, 0.4182], ["Ge", 0.2693, 0.7439, 0.4166], ["Ge", 0.5301, 0.0014, 0.4181], ["Ge", 0.7993, 0.2776, 0.4241], ["Ge", 0.5902, 0.4931, 0.4434], ["Ge", 0.7101, 0.7405, 0.4244], ["Ge", 0.1462, 0.3589, 0.3827], ["Sn", 0.3772, 0.1238, 0.3824], ["Ge", 0.1325, 0.8808, 0.3847], ["Sn", 0.4017, 0.5826, 0.3868], ["Ge", 0.6494, 0.3797, 0.3835], ["Sn", 0.8822, 0.1159, 0.38], ["Ge", 0.619, 0.8618, 0.3756], ["Sn", 0.8831, 0.6389, 0.3883], ["Ge", 0.0087, 0.2538, 0.3389], ["Ge", 0.247, 0.9978, 0.3387], ["Ge", 0.0068, 0.7613, 0.3405], ["Ge", 0.249, 0.4954, 0.3393], ["Ge", 0.5086, 0.2613, 0.3417], ["Ge", 0.7442, 0.9917, 0.3381], ["Ge", 0.4898, 0.7401, 0.3384], ["Ge", 0.7566, 0.5089, 0.3396], ["Ge", 0.125, 0.125, 0.2981], ["Ge", 0.375, 0.375, 0.2981], ["Ge", 0.125, 0.625, 0.2981], ["Ge", 0.375, 0.875, 0.2981], ["Ge", 0.625, 0.125, 0.2981], ["Ge", 0.875, 0.375, 0.2981], ["Ge", 0.625, 0.625, 0.2981], ["Ge", 0.875, 0.875, 0.2981], ["Ge", 0.0041, 0.9959, 0.2572], ["Ge", 0.2459, 0.2541, 0.2572], ["Ge", 0.0041, 0.4959, 0.2572], ["Ge", 0.2459, 0.7541, 0.2572], ["Ge", 0.5041, 0.9959, 0.2572], ["Ge", 0.7459, 0.2541, 0.2572], ["Ge", 0.5041, 0.4959, 0.2572], ["Ge", 0.7459, 0.7541, 0.2572], ["Ge", 0.125, 0.375, 0.2134], ["Sn", 0.375, 0.125, 0.2134], ["Ge", 0.125, 0.875, 0.2134], ["Sn", 0.375, 0.625, 0.2134], ["Ge", 0.625, 0.375, 0.2134], ["Sn", 0.875, 0.125, 0.2134], ["Ge", 0.625, 0.875, 0.2134], ["Sn", 0.875, 0.625, 0.2134], ["Ge", 0.0041, 0.2541, 0.1696], ["Ge", 0.2459, 0.9959, 0.1696], ["Ge", 0.0041, 0.7541, 0.1696], ["Ge", 0.2459, 0.4959, 0.1696], ["Ge", 0.5041, 0.2541, 0.1696], ["Ge", 0.7459, 0.9959, 0.1696], ["Ge", 0.5041, 0.7541, 0.1696], ["Ge", 0.7459, 0.4959, 0.1696], ["Ge", 0.125, 0.125, 0.1286], ["Ge", 0.375, 0.375, 0.1286], ["Ge", 0.125, 0.625, 0.1286], ["Ge", 0.375, 0.875, 0.1286], ["Ge", 0.625, 0.125, 0.1286], ["Ge", 0.875, 0.375, 0.1286], ["Ge", 0.625, 0.625, 0.1286], ["Ge", 0.875, 0.875, 0.1286], ["Ge", 0.9998, 0.9996, 0.0854], ["Ge", 0.2439, 0.253, 0.0879], ["Ge", 0.0039, 0.4973, 0.0866], ["Ge", 0.2503, 0.7506, 0.0862], ["Ge", 0.4984, 0.0025, 0.0891], ["Ge", 0.7524, 0.2461, 0.0815], ["Ge", 0.5037, 0.4967, 0.0854], ["Ge", 0.7468, 0.7549, 0.0877], ["Ge", 0.141, 0.3877, 0.045], ["Sn", 0.413, 0.1662, 0.0447], ["Ge", 0.1382, 0.8853, 0.0433], ["Sn", 0.3528, 0.5991, 0.0398], ["Ge", 0.6314, 0.3869, 0.0387], ["Sn", 0.9007, 0.1328, 0.0315], ["Ge", 0.6215, 0.8814, 0.0489], ["Sn", 0.8893, 0.6412, 0.0419], ["Ge", 0.0789, 0.2705, 0.9821], ["Ge", 0.2412, 0.0517, 0.0124], ["Ge", 0.062, 0.7306, 0.9958], ["Ge", 0.2464, 0.4827, 0.9776], ["Ge", 0.5068, 0.3259, 0.9818], ["Ge", 0.7575, 0.9645, 0.9986], ["Ge", 0.4845, 0.765, 0.0098], ["Ge", 0.7692, 0.5169, 0.993], ["O", 0.1071, 0.1473, 0.4471], ["O", 0.031, 0.5151, 0.7537], ["O", 0.9704, 0.4361, 0.8983], ["Si", 0.577, 0.0983, 0.9425], ["O", 0.7712, 0.8432, 0.9641], ["O", 0.4968, 0.2696, 0.7303], ["O", 0.5573, 0.9285, 0.7031], ["O", 0.3088, 0.1201, 0.6506], ["P", 0.396, 0.3759, 0.581], ["O", 0.0516, 0.4642, 0.8265], ["O", 0.4028, 0.031, 0.5546], ["O", 0.0839, 0.2678, 0.8635], ["O", 0.6463, 0.5933, 0.6243], ["O", 0.5205, 0.4238, 0.6786], ["Si", 0.0759, 0.904, 0.7079], ["O", 0.0364, 0.7142, 0.5086], ["P", 0.5432, 0.9658, 0.743], ["Si", 0.7558, 0.5239, 0.5185], ["O", 0.0384, 0.7599, 0.7942], ["P", 0.8815, 0.0329, 0.8114], ["O", 0.2899, 0.9504, 0.9229], ["O", 0.4345, 0.6635, 0.7771], ["Si", 0.0736, 0.406, 0.8696], ["Si", 0.8171, 0.9343, 0.488], ["Si", 0.913, 0.7309, 0.6799], ["O", 0.8939, 0.4605, 0.698], ["O", 0.742, 0.2188, 0.7485], ["O", 0.4284, 0.3315, 0.5411], ["Si", 0.9918, 0.6062, 0.6065], ["O", 0.0512, 0.5423, 0.464], ["O", 0.9911, 0.6634, 0.6492], ["O", 0.372, 0.2887, 0.6122], ["O", 0.4528, 0.0655, 0.7509], ["O", 0.7558, 0.6117, 0.951], ["Si", 0.6944, 0.7369, 0.9478], ["Si", 0.5588, 0.4828, 0.8464], ["O", 0.2407, 0.5369, 0.7854], ["P", 0.2218, 0.211, 0.7723], ["O", 0.5669, 0.1922, 0.7964], ["O", 0.6478, 0.7023, 0.7751], ["P", 0.1335, 0.8298, 0.7695], ["O", 0.5889, 0.3614, 0.8649], ["P", 0.6866, 0.7222, 0.6303], ["O", 0.8635, 0.4182, 0.9696], ["O", 0.1546, 0.1324, 0.9798], ["O", 0.3819, 0.8186, 0.4423], ["O", 0.369, 0.3819, 0.9797], ["O", 0.7052, 0.4784, 0.4792], ["O", 0.5704, 0.7222, 0.9689], ["O", 0.3425, 0.83, 0.5875], ["O", 0.4833, 0.4207, 0.4726], ["P", 0.1807, 0.0707, 0.646], ["O", 0.5962, 0.6484, 0.443], ["O", 0.9803, 0.0915, 0.8318], ["O", 0.1945, 0.7024, 0.4618], ["O", 0.991, 0.7366, 0.4368], ["O", 0.0544, 0.8072, 0.9387], ["O", 0.8129, 0.5299, 0.7635], ["O", 0.7538, 0.2426, 0.472], ["O", 0.1907, 0.3852, 0.634], ["O", 0.1378, 0.7817, 0.7255], ["O", 0.4005, 0.4625, 0.7396], ["O", 0.1168, 0.5532, 0.5964], ["O", 0.867, 0.0489, 0.7665], ["O", 0.6609, 0.7572, 0.9008], ["Si", 0.4156, 0.8893, 0.9355], ["O", 0.434, 0.7834, 0.9048], ["O", 0.1528, 0.9912, 0.6839], ["O", 0.7233, 0.0339, 0.5007], ["Si", 0.9367, 0.7758, 0.8262], ["P", 0.4738, 0.1947, 0.7673], ["O", 0.2988, 0.4665, 0.5773], ["O", 0.785, 0.3201, 0.9031], ["O", 0.9569, 0.8612, 0.6866], ["P", 0.5293, 0.7461, 0.7909], ["O", 0.6695, 0.9974, 0.6059], ["Si", 0.1218, 0.4635, 0.7859], ["Si", 0.3795, 0.5298, 0.781], ["O", 0.3552, 0.2378, 0.7838], ["O", 0.6713, 0.5262, 0.8216], ["O", 0.8951, 0.5026, 0.6056], ["O", 0.3149, 0.6261, 0.8597], ["Si", 0.661, 0.1399, 0.4772], ["P", 0.2528, 0.5704, 0.8918], ["O", 0.8333, 0.4258, 0.5411], ["O", 0.8633, 0.8625, 0.5265], ["O", 0.4851, 0.1773, 0.9663], ["O", 0.1441, 0.0102, 0.611], ["O", 0.7753, 0.724, 0.6631], ["O", 0.6157, 0.171, 0.904], ["P", 0.7367, 0.1164, 0.7724], ["O", 0.0638, 0.9426, 0.7554], ["P", 0.0844, 0.7651, 0.899], ["Si", 0.9153, 0.736, 0.5322], ["O", 0.8997, 0.2805, 0.5929], ["Si", 0.8963, 0.3547, 0.9294], ["O", 0.9763, 0.7646, 0.8713], ["O", 0.9743, 0.245, 0.9428], ["P", 0.371, 0.9138, 0.4752], ["O", 0.1305, 0.1972, 0.6543], ["Si", 0.4444, 0.2998, 0.4926], ["Si", 0.1056, 0.143, 0.8478], ["P", 0.9128, 0.5329, 0.7319], ["O", 0.7645, 0.1005, 0.8198], ["P", 0.0656, 0.6752, 0.4663], ["O", 0.1521, 0.3815, 0.9543], ["O", 0.6485, 0.5483, 0.5522], ["O", 0.1721, 0.8411, 0.875], ["O", 0.5171, 0.9797, 0.9278], ["O", 0.4915, 0.9731, 0.4688], ["Si", 0.7441, 0.609, 0.7949], ["O", 0.8233, 0.6428, 0.5153], ["P", 0.6274, 0.4965, 0.5925], ["O", 0.3064, 0.5596, 0.932], ["Si", 0.262, 0.2622, 0.6502], ["O", 0.582, 0.8034, 0.6349], ["Si", 0.538, 0.7192, 0.8826], ["O", 0.6602, 0.0061, 0.7636], ["O", 0.9071, 0.3738, 0.4402], ["O", 0.711, 0.3974, 0.6008], ["O", 0.5426, 0.2006, 0.4937], ["O", 0.1511, 0.0529, 0.8801], ["P", 0.4378, 0.3768, 0.7061], ["O", 0.2034, 0.4493, 0.8802], ["O", 0.3193, 0.2629, 0.4757], ["O", 0.2696, 0.9886, 0.4689], ["O", 0.2089, 0.1522, 0.7355], ["O", 0.1597, 0.3301, 0.7758], ["O", 0.5335, 0.5809, 0.8787], ["O", 0.5928, 0.376, 0.9413], ["O", 0.2423, 0.8398, 0.7898], ["O", 0.5031, 0.8659, 0.7726], ["O", 0.7292, 0.7788, 0.5916], ["O", 0.3251, 0.3231, 0.6897], ["O", 0.5359, 0.7642, 0.8348], ["O", 0.5463, 0.8589, 0.5614], ["P", 0.6249, 0.8857, 0.5953], ["O", 0.3907, 0.8601, 0.9806], ["O", 0.6881, 0.0701, 0.9685], ["O", 0.1403, 0.6106, 0.9821], ["P", 0.2259, 0.5037, 0.6179], ["O", 0.1283, 0.6399, 0.8972], ["O", 0.4538, 0.4686, 0.8147], ["P", 0.3954, 0.9058, 0.5587], ["O", 0.9118, 0.6678, 0.7222], ["O", 0.1862, 0.1411, 0.8095], ["Si", 0.646, 0.3073, 0.9044], ["O", 0.2926, 0.5821, 0.6419], ["O", 0.9323, 0.9881, 0.4682], ["O", 0.7496, 0.8424, 0.4606], ["O", 0.3362, 0.9718, 0.85], ["P", 0.8493, 0.3911, 0.5851], ["O", 0.9511, 0.703, 0.5763], ["O", 0.641, 0.1005, 0.4314], ["O", 0.8348, 0.6881, 0.818], ["O", 0.3788, 0.8473, 0.5149], ["O", 0.8773, 0.9062, 0.8229], ["P", 0.2489, 0.9576, 0.88], ["O", 0.5036, 0.455, 0.5961]]}, "structure_after_r2scan": {"lattice_angstrom": [[11.592, 0.0, 0.0], [0.0, 11.592, 0.0], [0.0, 0.0, 34.182]], "sites_fractional": [["Ge", 0.0358, 0.0222, 0.4294], ["Ge", 0.2409, 0.2208, 0.4314], ["Ge", 0.0009, 0.4707, 0.4201], ["Ge", 0.2705, 0.7343, 0.4159], ["Ge", 0.5307, 0.9958, 0.4189], ["Ge", 0.8055, 0.2725, 0.4248], ["Ge", 0.601, 0.4936, 0.4432], ["Ge", 0.7179, 0.7383, 0.4253], ["Ge", 0.1458, 0.3653, 0.3835], ["Sn", 0.38, 0.1202, 0.3832], ["Ge", 0.1366, 0.8764, 0.3858], ["Sn", 0.4051, 0.5759, 0.3868], ["Ge", 0.6565, 0.3756, 0.3847], ["Sn", 0.8887, 0.1122, 0.3807], ["Ge", 0.6227, 0.8576, 0.3767], ["Sn", 0.8818, 0.6321, 0.3866], ["Ge", 0.0096, 0.255, 0.3391], ["Ge", 0.2469, 0.9967, 0.3387], ["Ge", 0.0073, 0.7611, 0.3406], ["Ge", 0.2505, 0.4971, 0.3385], ["Ge", 0.5097, 0.2613, 0.3422], ["Ge", 0.7449, 0.9926, 0.3385], ["Ge", 0.4902, 0.7388, 0.3387], ["Ge", 0.7548, 0.506, 0.3388], ["Ge", 0.125, 0.125, 0.2981], ["Ge", 0.375, 0.375, 0.2981], ["Ge", 0.125, 0.625, 0.2981], ["Ge", 0.375, 0.875, 0.2981], ["Ge", 0.625, 0.125, 0.2981], ["Ge", 0.875, 0.375, 0.2981], ["Ge", 0.625, 0.625, 0.2981], ["Ge", 0.875, 0.875, 0.2981], ["Ge", 0.0041, 0.9959, 0.2572], ["Ge", 0.2459, 0.2541, 0.2572], ["Ge", 0.0041, 0.4959, 0.2572], ["Ge", 0.2459, 0.7541, 0.2572], ["Ge", 0.5041, 0.9959, 0.2572], ["Ge", 0.7459, 0.2541, 0.2572], ["Ge", 0.5041, 0.4959, 0.2572], ["Ge", 0.7459, 0.7541, 0.2572], ["Ge", 0.125, 0.375, 0.2134], ["Sn", 0.375, 0.125, 0.2134], ["Ge", 0.125, 0.875, 0.2134], ["Sn", 0.375, 0.625, 0.2134], ["Ge", 0.625, 0.375, 0.2134], ["Sn", 0.875, 0.125, 0.2134], ["Ge", 0.625, 0.875, 0.2134], ["Sn", 0.875, 0.625, 0.2134], ["Ge", 0.0041, 0.2541, 0.1696], ["Ge", 0.2459, 0.9959, 0.1696], ["Ge", 0.0041, 0.7541, 0.1696], ["Ge", 0.2459, 0.4959, 0.1696], ["Ge", 0.5041, 0.2541, 0.1696], ["Ge", 0.7459, 0.9959, 0.1696], ["Ge", 0.5041, 0.7541, 0.1696], ["Ge", 0.7459, 0.4959, 0.1696], ["Ge", 0.125, 0.125, 0.1286], ["Ge", 0.375, 0.375, 0.1286], ["Ge", 0.125, 0.625, 0.1286], ["Ge", 0.375, 0.875, 0.1286], ["Ge", 0.625, 0.125, 0.1286], ["Ge", 0.875, 0.375, 0.1286], ["Ge", 0.625, 0.625, 0.1286], ["Ge", 0.875, 0.875, 0.1286], ["Ge", 0.9948, 0.0049, 0.0859], ["Ge", 0.2429, 0.2518, 0.088], ["Ge", 0.0041, 0.4953, 0.0877], ["Ge", 0.2477, 0.7513, 0.0867], ["Ge", 0.498, 0.003, 0.0898], ["Ge", 0.7537, 0.2447, 0.0817], ["Ge", 0.5011, 0.4985, 0.0852], ["Ge", 0.7444, 0.7563, 0.0882], ["Ge", 0.1407, 0.3892, 0.0462], ["Sn", 0.4193, 0.1702, 0.0461], ["Ge", 0.138, 0.8949, 0.0464], ["Sn", 0.3592, 0.6131, 0.0387], ["Ge", 0.6305, 0.3872, 0.0399], ["Sn", 0.9014, 0.1376, 0.0302], ["Ge", 0.6231, 0.8864, 0.0492], ["Sn", 0.8873, 0.64, 0.044], ["Ge", 0.0799, 0.2764, 0.986], ["Ge", 0.2439, 0.0633, 0.017], ["Ge", 0.0592, 0.7366, 0.0054], ["Ge", 0.2487, 0.4882, 0.9845], ["Ge", 0.5077, 0.3277, 0.984], ["Ge", 0.7581, 0.9661, 1.0], ["Ge", 0.4861, 0.7771, 0.0102], ["Ge", 0.766, 0.5177, 0.996], ["O", 0.1147, 0.1458, 0.4468], ["O", 0.0225, 0.5175, 0.7572], ["O", 0.9673, 0.451, 0.9044], ["Si", 0.5742, 0.1011, 0.942], ["O", 0.7713, 0.8409, 0.9665], ["O", 0.4589, 0.2547, 0.7429], ["O", 0.5136, 0.9189, 0.7068], ["O", 0.3114, 0.1207, 0.6518], ["P", 0.4113, 0.3708, 0.5823], ["O", 0.0364, 0.4762, 0.8313], ["O", 0.3855, 0.0038, 0.5613], ["O", 0.0747, 0.281, 0.8674], ["O", 0.6608, 0.5802, 0.6244], ["O", 0.5286, 0.406, 0.6942], ["Si", 0.077, 0.9055, 0.7061], ["O", 0.0495, 0.7114, 0.5113], ["P", 0.5144, 0.9606, 0.7464], ["Si", 0.7749, 0.5189, 0.518], ["O", 0.0297, 0.7732, 0.7929], ["P", 0.8648, 0.0503, 0.8134], ["O", 0.2823, 0.9559, 0.9207], ["O", 0.4252, 0.6608, 0.78], ["Si", 0.0664, 0.4193, 0.8747], ["Si", 0.8261, 0.9326, 0.4885], ["Si", 0.9218, 0.7264, 0.6791], ["O", 0.8894, 0.4577, 0.701], ["O", 0.7039, 0.2393, 0.7682], ["O", 0.433, 0.3266, 0.5424], ["Si", 0.0141, 0.6153, 0.6062], ["O", 0.046, 0.5402, 0.4673], ["O", 0.0066, 0.6566, 0.6513], ["O", 0.3781, 0.2862, 0.6138], ["O", 0.4124, 0.0493, 0.7583], ["O", 0.7547, 0.6097, 0.9529], ["Si", 0.6949, 0.7354, 0.9501], ["Si", 0.5574, 0.484, 0.85], ["O", 0.2292, 0.5393, 0.7913], ["P", 0.184, 0.2091, 0.7796], ["O", 0.529, 0.1627, 0.8052], ["O", 0.6368, 0.7018, 0.7749], ["P", 0.1296, 0.8352, 0.7685], ["O", 0.5959, 0.3622, 0.8662], ["P", 0.6938, 0.7111, 0.6297], ["O", 0.858, 0.413, 0.974], ["O", 0.1603, 0.1413, 0.983], ["O", 0.3845, 0.81, 0.4418], ["O", 0.3762, 0.3943, 0.9775], ["O", 0.726, 0.4825, 0.4779], ["O", 0.5694, 0.7221, 0.9702], ["O", 0.3137, 0.7962, 0.5835], ["O", 0.5034, 0.4182, 0.4767], ["P", 0.1838, 0.0741, 0.645], ["O", 0.6053, 0.6485, 0.4463], ["O", 0.9291, 0.111, 0.8478], ["O", 0.202, 0.6881, 0.4623], ["O", 0.9986, 0.7394, 0.4404], ["O", 0.0497, 0.8271, 0.9356], ["O", 0.8056, 0.5363, 0.7646], ["O", 0.7561, 0.2398, 0.4731], ["O", 0.2024, 0.3904, 0.6339], ["O", 0.137, 0.7837, 0.7249], ["O", 0.3774, 0.4535, 0.7464], ["O", 0.1419, 0.5647, 0.598], ["O", 0.8929, 0.0829, 0.7736], ["O", 0.6591, 0.7554, 0.9028], ["Si", 0.4092, 0.8984, 0.9344], ["O", 0.4301, 0.7883, 0.9053], ["O", 0.1522, 0.9967, 0.6831], ["O", 0.7309, 0.0305, 0.5023], ["Si", 0.9278, 0.7909, 0.8252], ["P", 0.4258, 0.1733, 0.7758], ["O", 0.3263, 0.4739, 0.5813], ["O", 0.7913, 0.3213, 0.9047], ["O", 0.9594, 0.8593, 0.6849], ["P", 0.5217, 0.741, 0.7942], ["O", 0.6479, 0.9838, 0.6074], ["Si", 0.1078, 0.4708, 0.7915], ["Si", 0.3676, 0.5295, 0.7875], ["O", 0.3196, 0.2132, 0.7985], ["O", 0.665, 0.5352, 0.824], ["O", 0.9183, 0.5116, 0.6014], ["O", 0.3154, 0.6296, 0.8606], ["Si", 0.6668, 0.1347, 0.4782], ["P", 0.25, 0.5816, 0.8939], ["O", 0.8519, 0.4173, 0.5402], ["O", 0.8732, 0.8632, 0.528], ["O", 0.4839, 0.1827, 0.9649], ["O", 0.149, 0.0126, 0.6101], ["O", 0.7872, 0.7156, 0.6609], ["O", 0.6217, 0.1729, 0.9042], ["P", 0.6582, 0.1384, 0.7872], ["O", 0.0665, 0.9483, 0.7527], ["P", 0.0783, 0.7783, 0.8975], ["Si", 0.9303, 0.7401, 0.5344], ["O", 0.9397, 0.29, 0.5944], ["Si", 0.8977, 0.3586, 0.9333], ["O", 0.9715, 0.7679, 0.869], ["O", 0.9819, 0.2523, 0.944], ["P", 0.3705, 0.9036, 0.4743], ["O", 0.1354, 0.2017, 0.6523], ["Si", 0.4544, 0.2963, 0.4918], ["Si", 0.0639, 0.1512, 0.8555], ["P", 0.9068, 0.5349, 0.7338], ["O", 0.7274, 0.0802, 0.8218], ["P", 0.0717, 0.6717, 0.4679], ["O", 0.1532, 0.3917, 0.9588], ["O", 0.662, 0.53, 0.5521], ["O", 0.164, 0.8537, 0.8712], ["O", 0.5081, 0.9895, 0.9241], ["O", 0.4895, 0.9653, 0.4703], ["Si", 0.7371, 0.6154, 0.796], ["O", 0.8384, 0.6388, 0.5236], ["P", 0.6494, 0.4805, 0.5926], ["O", 0.3005, 0.5732, 0.9339], ["Si", 0.2679, 0.2647, 0.6494], ["O", 0.5865, 0.7835, 0.6388], ["Si", 0.5346, 0.7167, 0.8868], ["O", 0.6268, 0.029, 0.7593], ["O", 0.9162, 0.3643, 0.4422], ["O", 0.7427, 0.3919, 0.6026], ["O", 0.5481, 0.1935, 0.4963], ["O", 0.1272, 0.0599, 0.8838], ["P", 0.4252, 0.37, 0.7145], ["O", 0.1978, 0.4607, 0.8819], ["O", 0.33, 0.2641, 0.4745], ["O", 0.2661, 0.9746, 0.4705], ["O", 0.1939, 0.1625, 0.7406], ["O", 0.1443, 0.3353, 0.7832], ["O", 0.5297, 0.5776, 0.8833], ["O", 0.6011, 0.3749, 0.9437], ["O", 0.2381, 0.8416, 0.7894], ["O", 0.497, 0.8661, 0.7796], ["O", 0.7254, 0.772, 0.591], ["O", 0.3228, 0.3213, 0.6915], ["O", 0.5348, 0.7538, 0.8376], ["O", 0.5281, 0.8289, 0.5664], ["P", 0.6109, 0.8696, 0.5966], ["O", 0.3932, 0.8715, 0.9798], ["O", 0.6801, 0.0639, 0.9689], ["O", 0.1411, 0.6291, 0.9858], ["P", 0.2467, 0.5091, 0.62], ["O", 0.1273, 0.6544, 0.8967], ["O", 0.4497, 0.4666, 0.8187], ["P", 0.3744, 0.8787, 0.5585], ["O", 0.9122, 0.6679, 0.7222], ["O", 0.1223, 0.139, 0.8114], ["Si", 0.6526, 0.3086, 0.9067], ["O", 0.3118, 0.5784, 0.6476], ["O", 0.9398, 0.9887, 0.4692], ["O", 0.7586, 0.8369, 0.463], ["O", 0.3116, 0.0029, 0.8481], ["P", 0.8785, 0.393, 0.5838], ["O", 0.9708, 0.7195, 0.5798], ["O", 0.6428, 0.0922, 0.4336], ["O", 0.8263, 0.7018, 0.816], ["O", 0.3768, 0.8327, 0.5142], ["O", 0.8706, 0.9197, 0.8238], ["P", 0.2322, 0.9722, 0.8794], ["O", 0.5307, 0.4269, 0.5996]]}, "definitions": "The barrier for holes is the channel's valence edge less the insulator's, and that for electrons is the insulator's conduction edge less the channel's. By our own rule, the glass's valence edge passes over one filled level for every 20 anions, which in oxides usually puts it 0.2 to 0.7 eV under the highest, and with nitrogen can put it further. Its conduction edge passes over up to as many empty levels that are spread over fewer than ten atoms.", "notes_on_the_results": {"caveats": ["The channel has next to no gap in this calculation, and any that the real one has would lower the barrier for electrons."], "why_null": "Most of this design's stacks have no gap, so charge can cross their interfaces and pin the line-up. The mean barriers are left null, as are those of each stack with no gap."}, "run_times": ["r²SCAN and HSE06 on the channel's crystal in our DFT code (8 atoms): 55 s on 16 vCPUs (Intel Xeon).", "melt, quench and vibrations of the glass with PET-MAD, 6 runs (117 atoms): 1,514 to 3,008 s each on 4 vCPUs (AMD EPYC, Intel Xeon).", "r²SCAN relaxation of the glass in our DFT code, 6 runs (117 atoms): 183 to 1,057 s each on 16 vCPUs (AMD EPYC).", "levels of the glass in our DFT code, once with HSE06 and twice with dielectric-dependent PBE0, 6 runs (117 atoms): 254 to 480 s each on 16 vCPUs (AMD EPYC).", "melt and quench of the insulator on the channel with PET-MAD, 10 runs (247 atoms): 591 to 1,438 s each on 16 vCPUs (AMD EPYC, Intel Xeon).", "r²SCAN relaxation of the stack in our DFT code, 10 runs (247 atoms): 266 to 717 s each on 16 vCPUs (AMD EPYC, Intel Xeon)."]}